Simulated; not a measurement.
{"formula": "UAl4", "space_group": "Imma", "property": "plasma frequency and Fermi velocity", "method": {"name": "r²SCAN", "program": "The DFT code and BoltzTraP2 26.3.1", "known_error": "In our tests on 28 metals, its plasma frequencies missed the measured ones by 13% in the median and were mostly too high, most of all in the magnets Fe and FeSn, at 1.7 and 2.6 times the measured."}, "notes": ["BoltzTraP2 interpolated the bands from 3851 irreducible k-points. The sums over the Fermi surface are at 300 K, without spin–orbit coupling. The plasma frequency is Drude's, unscreened. All electrons are taken to have one mean free path λ, which isn't calculated. Correlations that make electrons heavier are left out.", "In reality an actinide's 5f bands are much changed by spin–orbit coupling and by correlation, which are left out, so these figures are only a rough guide wherever those bands reach the Fermi level.", "These are the figures of the magnetic order that is given, and can change much with that order.", "The remaining notes are on the crystal's structure and ground state.", "A partly filled 5f shell has several states in r²SCAN, and a calculation can end in one that is up to 0.1 eV per atom above the lowest, with another gap and another ranking of the magnetic orders. In our tests, r²SCAN's volumes for metals with moments on uranium ran from 4% too small to 7% too large.", "DFT can miss strong correlation in the 5f bands of uranium, so the real states at the Fermi level may be quite different.", "r²SCAN can give a metal moments that are too large, or that the real one lacks, and can choose the wrong order."], "caution": "The crystal's structure or ground state is in some doubt; see the notes after the results.", "structure": {"cell": {"a": 4.418, "b": 6.219, "c": 13.837}, "sites": [["U", "4e", 0, 0.25, 0.3917], ["Al", "4a", 0, 0, 0], ["Al", "4e", 0, 0.25, 0.6155], ["Al", "8h", 0, 0.0288, 0.8012]], "relaxed_in": "r²SCAN", "starting_structure": "a calculated one from the Materials Project"}, "values": {"plasma_frequency_eV": 2.54, "rms_fermi_velocity_1e5_m_per_s": 3.84, "resistivity_times_mean_free_path_1e-16_ohm_m2": 31.6, "lowest_plasma_frequency_eV": 2.06, "highest_plasma_frequency_eV": 3.04, "resistivity_times_mean_free_path_along_best_axis_1e-16_ohm_m2": 23.6, "resistivity_times_mean_free_path_along_worst_axis_1e-16_ohm_m2": 46.2}, "ground_state": {"method": "r²SCAN", "program": "dft", "energy_above_hull_meV_per_atom": 0, "magnetic_order": "antiferromagnetic"}, "notes_on_the_results": {"notes": ["The plasma frequency is 3.04 eV along a, 2.43 along b and 2.06 along c, with a root mean square of 2.54. On their own k-mesh, these sums have 0.32 states per eV and atom at the Fermi level.", "The resistivity times λ is 23.6 × 10⁻¹⁶ Ω m² along a, 32.4 along b and 46.2 along c, with a harmonic mean of 31.6.", "The remaining notes are on the crystal's structure and ground state.", "The ground state's moments on uranium are the spins alone, without the orbital moments that spin–orbit coupling brings. The real moments on uranium, and their order, may be quite different, and in many such metals they vanish."]}, "run_times": {"this_property": ["r²SCAN single point with band energies, 15 runs (20 atoms, 240 k-points, spin-polarised): from 61 s (bands at 72 k-points) to 3.2 min (bands at 642 k-points) on 16 vCPUs (AMD EPYC), summing to 31 min.", "BoltzTraP2, band interpolation and Boltzmann transport, 4 runs (20 atoms, 18 bands): from 5 s (72 irreducible k-points) to 16 s (1,171 irreducible k-points) on 4 vCPUs (AMD EPYC), summing to 34 s.", "BoltzTraP2, band interpolation and Boltzmann transport (20 atoms, 18 bands, 3,851 irreducible k-points): 41 s on 32 vCPUs (AMD EPYC).", "Together these used 8.7 vCPU-hours."]}}